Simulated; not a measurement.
{"formula": "La2Hf2O5S2", "space_group": "I4/mmm", "property": "dielectric response", "method": {"name": "r²SCAN perturbation theory, at 0 K", "program": "dft", "known_error": "In our tests against measurements, in r²SCAN, electronic permittivities under 5, in transition metals' compounds, were typically 10% off (4 crystals), and static ones under 20 were 4% off (85, mostly measured at room temperature)."}, "notes": ["The indices and the reflectance, at normal incidence, hold well below the gap and above the vibrations, and the polarisability is by Clausius and Mossotti's relation. A single permittivity is a mean over directions, and the single index and the reflectance follow from the mean electronic permittivity. The principal indices are listed lowest first, and the birefringence is their spread.", "Tensors have x along a and y in the plane of a and b, and a Born tensor is that of the atom at its site's listed position, with a row for each direction of the field. An element's sites are numbered in the structure's order.", "The listed frequencies are harmonic, at Γ and transverse, with each degenerate set given once. Stability away from Γ wasn't calculated.", "The values leave out spin–orbit coupling.", "The remaining notes are on the crystal's structure and ground state.", "The gap in r²SCAN is typically 20 to 30% too narrow, by our tests."], "structure": {"cell": {"a": 4.028, "c": 24.096}, "sites": [["La", "4e", 0, 0, 0.33], ["Hf", "4e", 0, 0, 0.0803], ["O", "2a", 0, 0, 0], ["O", "8g", 0, 0.5, 0.1019], ["S", "4e", 0, 0, 0.204]], "relaxed_in": "r²SCAN", "starting_structure": "a calculated one, made by putting other elements into a structure from the Materials Project or the Crystallography Open Database and relaxing it with the learned potential PET-OMat"}, "values": {"static_permittivity": 15.1, "electronic_permittivity": 4.85, "ionic_permittivity": 10.2, "refractive_index": 2.2, "principal_refractive_indices": [2.151, 2.226, 2.226], "birefringence": 0.075, "reflectance_below_the_gap": 0.141, "electronic_polarisability_Å3_per_formula_unit": 26.2, "static_permittivity_tensor": [[16.2, 0, 0], [0, 16.2, 0], [0, 0, 12.8]], "electronic_permittivity_tensor": [[4.96, 0, 0], [0, 4.96, 0], [0, 0, 4.63]], "born_charges_e": [{"site": "La", "mean": 3.87, "tensor": [[4.24, 0, 0], [0, 4.24, 0], [0, 0, 3.11]]}, {"site": "Hf", "mean": 5.49, "tensor": [[5.09, 0, 0], [0, 5.09, 0], [0, 0, 6.28]]}, {"site": "O1", "mean": -2.91, "tensor": [[-0.89, 0, 0], [0, -0.89, 0], [0, 0, -6.94]]}, {"site": "O2", "mean": -2.74, "tensor": [[-2.03, 0, 0], [0, -4.24, 0], [0, 0, -1.95]]}, {"site": "S", "mean": -2.42, "tensor": [[-2.62, 0, 0], [0, -2.62, 0], [0, 0, -2.02]]}], "infrared_active_frequencies_cm-1": [112, 135, 198, 216, 230, 267, 412, 528, 868], "permittivity_that_each_adds": [0.02, 0.14, 0.01, 3.03, 1.83, 3.59, 0.44, 0.85, 0.3], "other_optical_frequencies_cm-1": [49, 120, 124, 221, 235, 266, 269, 298, 303, 485, 529], "highest_polar_longitudinal_frequency_cm-1": 962}, "ground_state": {"method": "r²SCAN", "program": "dft", "energy_above_hull_meV_per_atom": 0, "magnetic_order": "none"}, "notes_on_the_results": {"notes": ["Of the 10.2 that the ions add to the mean permittivity, 3.59 comes from the vibration at 267 cm⁻¹ (kinetic energy 90% O), 3.03 from that at 216 cm⁻¹ (83% S and 17% La) and 1.83 from that at 230 cm⁻¹ (67% S and 24% La). The lowest vibration that adds 0.1 or more is at 135 cm⁻¹ (46% Hf, 40% La and 13% S), and adds 0.14. The polar vibrations' mean frequency, weighted by what each adds and taken over inverse squares, is 249 cm⁻¹.", "The lowest optical vibration's kinetic energy is 51% Hf and 36% La, and the highest one's 96% O.", "The structure's symmetry forbids piezoelectricity."]}, "run_times": {"this_property": ["r²SCAN DFPT Γ-point phonons, permittivity and Born charges with their ground state (11 atoms, 100 k-points, further k-points of its own for the field's response): 35 s on 16 vCPUs (AMD EPYC)."]}}